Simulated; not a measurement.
{"formula": "Mn2Al4Si5O18", "space_group": "Cccm", "property": "relaxed structure and formation energy", "method": {"name": "r²SCAN+U (U = 1.7 eV on Mn)", "program": "dft", "known_error": "On oxides and halides with a U in our tests, it missed measured formation enthalpies by 0.03 eV per atom and volumes by 1% on average. Its competing phases and elements may have used one too. Put on one zero, their energies agreed within 0.13 meV per atom in nine of ten, but about one magnetic run in fifty ended in another state."}, "notes": ["A learned potential took the relaxation's first steps, and DFT finished it. No distortion of lower symmetry was looked for, except any that an order of spins or orbitals brings, so the crystal may be unstable against one.", "The hull is built from a list of measured and predicted phases of these elements, in the same method. Most of those were relaxed by a learned potential and then loosely by DFT, which in a few left the potential's cell as it was.", "The energies of the metals with a U, and of O₂, F₂ and Cl₂, each have a shift that is fitted to measured formation enthalpies.", "A label such as Al1 counts that element's sites, in the structure's order.", "Our list of phases has no other structure of this formula, so none was compared.", "In our tests on oxides of divalent Mn or Ni, the gap in r²SCAN with a U was mostly too narrow, by up to 1.8 eV.", "r²SCAN+U can choose the wrong magnetic order, or give one to a crystal that really has none."], "caution": "Some of these results are doubtful; see the notes after them.", "structure": {"cell": {"a": 9.895, "b": 17.45, "c": 9.308}, "sites": [["Mn", "8h", 0, 0.1628, 0.25], ["Al", "8k", 0.25, 0.25, 0.25], ["Al", "8l", 0.1941, 0.9523, 0], ["Si", "4a", 0, 0, 0.25], ["Si", "8l", 0.0815, 0.6884, 0], ["Si", "8l", 0.2314, 0.365, 0], ["O", "8l", 0.0744, 0.3385, 0], ["O", "8l", 0.1864, 0.6192, 0], ["O", "8l", 0.2482, 0.455, 0], ["O", "16m", 0.0862, 0.0594, 0.3491], ["O", "16m", 0.106, 0.2574, 0.3586], ["O", "16m", 0.1973, 0.1736, 0.1417]], "relaxed_in": "r²SCAN+U (U = 1.7 eV on Mn)", "before_relaxation": {"source": "a measured one from the Crystallography Open Database", "space_group": "Cccm", "cell": {"a": 9.764, "b": 17.128, "c": 9.147}, "sites": [["Mn", "8h", 0, 0.164, 0.25], ["Al", "8k", 0.25, 0.25, 0.238], ["Al", "8l", 0.201, 0.955, 0], ["Si", "4a", 0, 0, 0.25], ["Si", "8l", 0.086, 0.686, 0], ["Si", "8l", 0.241, 0.369, 0], ["O", "8l", 0.076, 0.3351, 0], ["O", "8l", 0.188, 0.6164, 0], ["O", "8l", 0.2455, 0.4584, 0], ["O", "16m", 0.0934, 0.0604, 0.353], ["O", "16m", 0.1054, 0.2562, 0.357], ["O", "16m", 0.1956, 0.1773, 0.142]]}}, "values": {"formation_energy_eV_per_atom": -3.075, "energy_above_hull_meV_per_atom": 11, "band_gap_eV": 4.28, "gap_is_direct": false, "least_direct_gap_eV": 4.3, "density_g_per_cm3": 2.67, "volume_Å3_per_atom": 13.85, "magnetic_order": "antiferromagnetic", "kind_of_order_is_decided_in_this_method": false, "net_moment_μB_per_formula_unit": 0.0, "dimensions_of_bonding": 3, "is_polar": false, "nearest_neighbours_Å": {"Si–O": 1.58, "Al–O": 1.71, "Mn–O": 2.2}, "neighbours": {"Mn": "6 O (4 at 2.20 and 2 at 2.21 Å) [MnO₆ octahedron, angles 70 to 104°]", "Al1 and Al2": "4 O at 1.71 to 1.78 Å [AlO₄ tetrahedron, angles 98 to 121°]", "Si1, Si2 and Si3": "4 O at 1.58 to 1.64 Å [SiO₄ tetrahedron, angles 101 to 117°]", "O1": "2 Si at 1.61 and 1.62 Å (180° apart)", "O2 and O3": "1 Si at 1.58 to 1.59 Å and 1 Al at 1.71 to 1.72 Å (Si–O–Al 167 to 177°)", "O4, O5 and O6": "1 Si at 1.63 to 1.64 Å, 1 Al at 1.75 to 1.78 Å (Si–O–Al 129 to 134°) and 1 Mn at 2.20 to 2.21 Å"}, "shortest_distances_of_other_pairs_Å": {"Mn–Si": 2.84, "Mn–Al": 2.9, "Al–Si": 3.06, "Si–Si": 3.23}, "lowest_mixture_of_other_formulas": [{"formula": "Mn3Al2Si3O12", "space_group": "Ia-3d", "share_of_atoms": 0.46, "formation_energy_eV_per_atom": -2.903, "structure_is_from": "the Materials Project"}, {"formula": "Al2SiO5", "space_group": "P-1", "share_of_atoms": 0.368, "formation_energy_eV_per_atom": -3.299, "structure_is_from": "the Materials Project"}, {"formula": "SiO2", "space_group": "P3_221", "share_of_atoms": 0.172, "formation_energy_eV_per_atom": -3.12, "structure_is_from": "the Materials Project"}], "energy_above_that_mixture_meV_per_atom": 11}, "measured": ["Measured at an unlisted temperature: a = 9.764 Å, b = 17.128 Å and c = 9.147 Å (Knorr et al., Physics and Chemistry of Minerals, 1999; COD 9006648). The relaxed volume is 5.1% larger. In the measured cell, the relaxed fractional coordinates put every atom within 0.12 Å of its measured place. One Al atom's 4 nearest O in the measured crystal lie at a mean of 1.66 Å, and in the relaxed one the same atoms lie at a mean of 1.75 Å. One Si atom's 4 nearest O in the measured crystal lie at a mean of 1.67 Å, and in the relaxed one the same atoms lie at a mean of 1.63 Å. Either the calculation or the measurement may be at fault, since published coordinates are often much less sure than the cell.", "Measured on Mn2Al4Si5O18 (indialite (beryl type), P6/mcc): density 2.706 g/cm³ (298 K, X-ray diffraction).", "Measured: volume 13.19 Å³/atom (diffraction)."], "notes_on_the_results": {"notes": ["The lowest orders that were compared lie within 1 meV per magnetic atom of each other, so in this method the crystal would order only below about 10 K, if at all, unless other pairs of spins couple more strongly.", "Its volume ends 5% larger than in the measured structure from which it began, which is beyond the usual error.", "Through its 6 O, Mn shares edges with 2 Al and 1 Si, and corners with 2 Al and 4 Si. Through its 4 O, Al1 shares edges with 2 Mn, and corners with 4 Si. Through its 4 O, Al2 shares corners with 2 Mn and 4 Si. Through its 4 O, Si1 shares edges with 2 Mn, and corners with 4 Al. Through their 4 O, Si2 and Si3 each share corners with 2 Mn, 3 Al and 1 Si (Si–O–Si 180°).", "The formation energy is relative to Mn's fitted energy, fcc Al, diamond Si and O₂'s fitted energy.", "The relaxed crystal is itself among the listed phases, one from the Materials Project, and the Materials Project or the COD lists a sample in its space group.", "The magnetic order is undecided, since the lowest states are too close to rank with confidence.", "The gap depends on the order: in r²SCAN+U and on the same k-points, another state, with a net moment of 5.0 μB per formula unit, has a gap that is 0.11 eV narrower.", "Occupations of the d shells' natural orbitals, out of 1 for each spin, with U = 1.7 eV on Mn: Mn, majority 1.00 × 2, 0.99 × 3 and minority 0.08 × 2, 0.02 × 3.", "The band gap is indirect, from the zone-boundary point k = (0, 1, 0.5) to Γ. The least direct gap lies at Γ. Here k is in the reciprocal axes of the conventional cell."]}, "run_times": {"relaxation_and_ground_state": ["The learned potential PET-OMat, first guess at the structure, which DFT may not use (58 atoms): 13 s on 4 vCPUs (Intel Xeon).", "r²SCAN+U single point, 28 runs (spin-polarised): from 14 s (58 atoms, 24 k-points, light settings) to 84 s (58 atoms, 60 k-points) on 16 vCPUs (AMD EPYC), summing to 15 min.", "r²SCAN+U relaxation (58 atoms, 16 k-points, spin-polarised, 5 steps): 30 s on 16 vCPUs (AMD EPYC).", "r²SCAN+U single point with band energies, 2 runs (58 atoms, 60 k-points, spin-polarised): 88 s (bands at 15 k-points) and 1.9 min (bands at 40 k-points) on 16 vCPUs (AMD EPYC).", "Together these used 5.1 vCPU-hours."]}}